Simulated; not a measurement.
{"series": "dissociative adsorption, as the crystal changes (reaction: Ga(C₂H₅)₃(g) → Ga(C₂H₅)₂* + C₂H₅*; face: (001)-2×1; cover of the other sites: H; site: the two atoms of one dimer)", "what_changes": "the crystal", "about": "These values are gathered from the members' own records, and the series may have further members that aren't given here. A pair of members is compared in the methods that have both. The methods disagree on it if two put it in opposite orders, each by more than any stated margin, and it's otherwise too close to tell if one is within that margin. Signs are counted likewise. A percentage is null where the mean size is within the margin. Agreement between methods doesn't show that they're right.", "quantities": [{"quantity": "the adsorption energy, in eV", "methods_and_checks": ["Plane-wave PAW DFT on slabs in the DFT code, with no zero-point terms. A learned potential proposed the structures, r²SCAN+rVV10 converged them, and any other method is a single point on those. This sort of step missed our check against measurements. Against 3 measured activation energies of hydrides' and HCl's sticking on Si(001) and Ge(001), with zero-point terms added and the lowest of our mechanisms for each, r²SCAN+rVV10 was off by 0.33 eV on average (98% of their mean size), and too low in each. On the same structures the error was 0.26 eV (77%) in HSE06-D3(BJ), 0.21 eV (62%) in rev-vdW-DF2, 0.19 eV (57%) in RPBE. An apparent activation energy of sticking is only a rough measure of the saddle's energy from the gas. RPBE has no dispersion term, so can put a state that dispersion binds, as it does a large adsorbed molecule, far too high. The methods' agreement is therefore also counted without it. A value “on a cluster” is a hybrid's on the slab, corrected to the named method on a cluster that is cut from it, and so isn't independent of that hybrid's."], "members": [{"member": "Ge, at the two atoms of one dimer (bare Ge and bare Ge)", "r²SCAN+rVV10": -1.02, "HSE06-D3(BJ)": -1.12, "rev-vdW-DF2": -0.82, "RPBE": 0.37, "ωB97M-V on a cluster": -1.0}, {"member": "Si, at the two atoms of one dimer (bare Si and bare Si)", "r²SCAN+rVV10": -1.18, "HSE06-D3(BJ)": -1.2, "rev-vdW-DF2": -1.09, "RPBE": 0.02, "ωB97M-V on a cluster": -1.04}], "agreement": {"margin": 0.03, "all methods but RPBE and ωB97M-V on a cluster": {"on_each_member's_sign": {"agree": 2, "disagree": 0}, "on_each_pair's_order": {"agree": 1, "disagree": 0}}, "all methods": {"on_each_member's_sign": {"agree": 0, "disagree": 1, "too_close_to_tell": 1}, "on_each_pair's_order": {"agree": 1, "disagree": 0}}, "HSE06-D3(BJ) against r²SCAN+rVV10": {"on_each_member's_sign": {"agree": 2, "disagree": 0}, "on_each_pair's_order": {"agree": 1, "disagree": 0}, "mean_difference": -0.06, "mean_absolute_difference_as_percent_of_the_mean_size": 5.5, "mean_absolute_difference_in_changes_between_members_as_percent_of_their_mean_size": 50.0}, "rev-vdW-DF2 against r²SCAN+rVV10": {"on_each_member's_sign": {"agree": 2, "disagree": 0}, "on_each_pair's_order": {"agree": 1, "disagree": 0}, "mean_difference": 0.145, "mean_absolute_difference_as_percent_of_the_mean_size": 13.2, "mean_absolute_difference_in_changes_between_members_as_percent_of_their_mean_size": 68.8}, "RPBE against r²SCAN+rVV10": {"on_each_member's_sign": {"agree": 0, "disagree": 1, "too_close_to_tell": 1}, "on_each_pair's_order": {"agree": 1, "disagree": 0}, "mean_difference": 1.29, "mean_absolute_difference_as_percent_of_the_mean_size": 117.7, "mean_absolute_difference_in_changes_between_members_as_percent_of_their_mean_size": 118.8}, "ωB97M-V on a cluster against r²SCAN+rVV10": {"on_each_member's_sign": {"agree": 2, "disagree": 0}, "on_each_pair's_order": {"agree": 1, "disagree": 0}, "mean_difference": 0.08, "mean_absolute_difference_as_percent_of_the_mean_size": 7.3, "mean_absolute_difference_in_changes_between_members_as_percent_of_their_mean_size": 75.0}}}, {"quantity": "the reaction energy, in eV", "methods_and_checks": ["Plane-wave PAW DFT on slabs in the DFT code, with no zero-point terms. A learned potential proposed the structures, r²SCAN+rVV10 converged them, and any other method is a single point on those. This sort of step missed our check against measurements. Against 3 measured activation energies of hydrides' and HCl's sticking on Si(001) and Ge(001), with zero-point terms added and the lowest of our mechanisms for each, r²SCAN+rVV10 was off by 0.33 eV on average (98% of their mean size), and too low in each. On the same structures the error was 0.26 eV (77%) in HSE06-D3(BJ), 0.21 eV (62%) in rev-vdW-DF2, 0.19 eV (57%) in RPBE. An apparent activation energy of sticking is only a rough measure of the saddle's energy from the gas. RPBE has no dispersion term, so can put a state that dispersion binds, as it does a large adsorbed molecule, far too high. The methods' agreement is therefore also counted without it. A value “on a cluster” is a hybrid's on the slab, corrected to the named method on a cluster that is cut from it, and so isn't independent of that hybrid's."], "members": [{"member": "Ge, at the two atoms of one dimer (bare Ge and bare Ge)", "r²SCAN+rVV10": -2.5, "HSE06-D3(BJ)": -2.69, "rev-vdW-DF2": -2.11, "RPBE": -1.01, "ωB97M-V on a cluster": -2.63}, {"member": "Si, at the two atoms of one dimer (bare Si and bare Si)", "r²SCAN+rVV10": -3.16, "HSE06-D3(BJ)": -3.33, "rev-vdW-DF2": -2.94, "RPBE": -1.8, "ωB97M-V on a cluster": -3.25}], "agreement": {"margin": 0.03, "all methods but RPBE and ωB97M-V on a cluster": {"on_each_member's_sign": {"agree": 2, "disagree": 0}, "on_each_pair's_order": {"agree": 1, "disagree": 0}}, "all methods": {"on_each_member's_sign": {"agree": 2, "disagree": 0}, "on_each_pair's_order": {"agree": 1, "disagree": 0}}, "HSE06-D3(BJ) against r²SCAN+rVV10": {"on_each_member's_sign": {"agree": 2, "disagree": 0}, "on_each_pair's_order": {"agree": 1, "disagree": 0}, "mean_difference": -0.18, "mean_absolute_difference_as_percent_of_the_mean_size": 6.4, "mean_absolute_difference_in_changes_between_members_as_percent_of_their_mean_size": 3.0}, "rev-vdW-DF2 against r²SCAN+rVV10": {"on_each_member's_sign": {"agree": 2, "disagree": 0}, "on_each_pair's_order": {"agree": 1, "disagree": 0}, "mean_difference": 0.305, "mean_absolute_difference_as_percent_of_the_mean_size": 10.8, "mean_absolute_difference_in_changes_between_members_as_percent_of_their_mean_size": 25.8}, "RPBE against r²SCAN+rVV10": {"on_each_member's_sign": {"agree": 2, "disagree": 0}, "on_each_pair's_order": {"agree": 1, "disagree": 0}, "mean_difference": 1.43, "mean_absolute_difference_as_percent_of_the_mean_size": 50.4, "mean_absolute_difference_in_changes_between_members_as_percent_of_their_mean_size": 19.7}, "ωB97M-V on a cluster against r²SCAN+rVV10": {"on_each_member's_sign": {"agree": 2, "disagree": 0}, "on_each_pair's_order": {"agree": 1, "disagree": 0}, "mean_difference": -0.11, "mean_absolute_difference_as_percent_of_the_mean_size": 3.9, "mean_absolute_difference_in_changes_between_members_as_percent_of_their_mean_size": 6.1}}}]}